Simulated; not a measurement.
{"formula": "In", "space_group": "I4/mmm", "property": "plasma frequency and Fermi velocity", "method": {"name": "r²SCAN", "program": "The DFT code and BoltzTraP2 26.3.1", "known_error": "In our tests on 28 metals, its plasma frequencies missed the measured ones by 13% in the median and were mostly too high, most of all in the magnets Fe and FeSn, at 1.7 and 2.6 times the measured."}, "notes": ["BoltzTraP2 interpolated the bands from 641 irreducible k-points. The sums over the Fermi surface are at 300 K, without spin–orbit coupling. The plasma frequency is Drude's, unscreened. All electrons are taken to have one mean free path λ, which isn't calculated. Correlations that make electrons heavier are left out."], "structure": {"cell": {"a": 3.286, "c": 4.871}, "sites": [["In", "2a", 0, 0, 0]], "relaxed_in": "r²SCAN", "starting_structure": "a measured one from the Crystallography Open Database"}, "values": {"plasma_frequency_eV": 10.59, "rms_fermi_velocity_1e5_m_per_s": 16.7, "resistivity_times_mean_free_path_1e-16_ohm_m2": 7.53, "lowest_plasma_frequency_eV": 10.42, "highest_plasma_frequency_eV": 10.92, "resistivity_times_mean_free_path_along_best_axis_1e-16_ohm_m2": 6.99, "resistivity_times_mean_free_path_along_worst_axis_1e-16_ohm_m2": 7.83}, "measured": ["Measured: plasma energy 10.9 eV (unrestricted Drude plus two-Lorentz fit)."], "ground_state": {"method": "r²SCAN", "program": "dft", "energy_above_hull_meV_per_atom": 0, "magnetic_order": "none"}, "notes_on_the_results": {"notes": ["The plasma frequency is 10.42 eV in the ab plane and 10.92 along c, with a root mean square of 10.59.", "The resistivity times λ is 7.83 × 10⁻¹⁶ Ω m² in the ab plane and 6.99 along c, with a harmonic mean of 7.53."]}, "run_times": {"this_property": ["r²SCAN single point with band energies, 3 runs (1 atom, 12×12×12 k-mesh): from 2 s (bands at 320 k-points) to 4 s (bands at 244 k-points) on 4 vCPUs (AMD EPYC), summing to 9 s.", "BoltzTraP2, band interpolation and Boltzmann transport, 2 runs (1 atom, 2 bands): 9 s (244 irreducible k-points) and 11 s (641 irreducible k-points) on 4 vCPUs (Intel Xeon).", "Together these used 1.9 vCPU-minutes."]}}